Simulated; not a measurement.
{"material": "ZrO2 with La on 6.25% of the cation sites and Cl on 3.12% of the anion sites, stress-free", "series": ["ZrO2 with 2 La on cation sites and 2 X on anion sites, in a cell of 32 formula units, stress-free: the element X changes", "Fluorite oxides with 2 La on cation sites and 2 Cl on anion sites, in a cell of 32 formula units, stress-free: the host changes", "ZrO2 with 2 X on cation sites and 2 Cl on anion sites, in a cell of 32 formula units, stress-free: the element X changes", "ZrO2 with n La on cation sites and n Cl on anion sites, in a cell of 32 formula units, stress-free: the number n changes"], "method": "Plane-wave PAW DFT in our DFT code, with static nuclei, in a neutral periodic cell of 32 formula units, Zr30La2O62Cl2. Structures were searched with the learned potential PET-MAD, which also proposed the steps, and relaxed on r²SCAN+rVV10's forces at the k-point (¼, ¼, ¼). Values in r²SCAN, PBEsol and LDA are each relaxed again in that functional, on its own lattice, and HSE06's are single points on the r²SCAN+rVV10 structures. Energies, gaps and charges are taken on four k-points that include Γ, after a search for lower electronic states, which also tries spin in the main method, and in the others if the gap is narrow. A gap is between the last filled and the first empty level there, a defect's included. The smooth cutoff is centred at 570 eV, or 510 eV in HSE06. The cell's edges are free and its angles held, but for the monoclinic phase's own. The polar phase's long axis is a, its polar and spacer layers alternate along b, and its polar axis is c. Space groups are those of the pure oxides. Each phase was tested for a plateau by relaxing its atoms further, towards 0.001 eV/Å, and then its cell if they moved, and any fall of over 0.5 meV per formula unit was kept. The cations are in one fixed quasi-random arrangement. Coordinations are Hoppe's effective ones, with their weighted bond lengths. PET-MAD tried each compensating vacancy or guest anion on each site in turn, separately in each stress-free phase. The search for the tetragonal phase leans against forms in which Hf and Zr lose their eighth bond, and of two searches for a sevenfold phase, one that keeps it whole is preferred to one that half collapses. Two cells' levels are lined up by the mean electrostatic potential at their O atoms. There is no vibrational, surface or interface energy.", "known_errors": ["The checks against measurements give mean differences, for r²SCAN+rVV10 unless another method is named. Our marks were set beforehand. A value's is in brackets, and changes between compositions or stresses have to be within 50% of their size, with 80% going the right way.", "The polar phase's lattice constants, against measured ones of HfO2 with Ce, Y or Zr and of ZrO2: 0.6% off on 16 values (mark 1%). This met our marks.", "The HSE06 gap, against a film of Hf0.5Zr0.5O2: 6% too high on 1 value (mark 10%). This met our marks.", "The tetragonal phase's energy over the monoclinic's at 0 K, against the heats of that change in hot HfO2 and ZrO2: 28% too high on 2 values (mark 30%); the change is 98% off. This missed our marks.", "Whether the dopants with which one lab found a high remanent polarisation (Y, La, Sr, Ba, Nd, Sm and Er) favour polar over monoclinic HfO2, at 6.25%, more than those with a low one (Al, Ga, In, Mg, Co and Ni): 42 of 42 pairs go the right way. This met our marks. The order within either group wasn't tested.", "Which way HfO2's phases move with more Y, Sr, Ba, Mg or Ce, against experiment: 5 of 6 go the right way. This met our marks. The wrong one is Mg's.", "Other dopants weren't checked, nor the effects of vacancies or strain.", "VASP's r²SCAN+rVV10 differs by 6% on 23 energies (of 36 meV per formula unit on average).", "In undoped crystals, on 33 energies (of 47 meV per formula unit on average), the differences from the RPA are 6% for r²SCAN+rVV10, 33% for r²SCAN, 13% for PBEsol, 35% for LDA and 50% for HSE06.", "A doped cell's stress-free phases are searched twice, the second time harder. So a lower form may remain.", "Another quasi-random arrangement of the dopants changed 84 energies between phases by 24% on average, and 28 meV per formula unit at most."], "doubts": ["Some of these results are doubtful; see the notes after them."], "energy_over_the_polar_phase_meV_per_formula_unit": {"monoclinic (P2₁/c)": {"r²SCAN+rVV10": -33.0, "r²SCAN": -44.0, "PBEsol": -46.7, "LDA": -36.7, "HSE06": -53.7, "methods_agree_on_the_sign": "yes"}, "antipolar orthorhombic (Pbca)": {"r²SCAN+rVV10": -14.4, "r²SCAN": -10.7, "PBEsol": -12.7, "LDA": -15.3, "HSE06": -8.8, "methods_agree_on_the_sign": "yes"}, "tetragonal (P4₂/nmc)": {"r²SCAN+rVV10": 18.3, "r²SCAN": 16.0, "PBEsol": 12.8, "LDA": 8.3, "HSE06": 12.2, "methods_agree_on_the_sign": "yes"}, "non-polar orthorhombic (Pbcn)": {"r²SCAN+rVV10": 44.6, "r²SCAN": 20.0, "HSE06": 9.6, "methods_agree_on_the_sign": "yes among these, but there is no value in PBEsol and LDA"}}, "lowest_of_these": {"r²SCAN+rVV10": "monoclinic", "r²SCAN": "monoclinic", "PBEsol": "monoclinic", "LDA": "monoclinic", "HSE06": "monoclinic"}, "r²SCAN+rVV10_over_the_polar_phase_in_two_other_quasi_random_arrangements_searched_once_meV_per_formula_unit": [{"monoclinic": -30.3, "antipolar": -17.8, "tetragonal": 30.3, "Pbcn": 71.7}, {"monoclinic": -29.1, "antipolar": -15.4, "tetragonal": 18.9}], "changes": {"from": "ZrO2, stress-free", "the monoclinic (P2₁/c) phase's energy over the polar phase's, in meV per formula unit": {"r²SCAN+rVV10": 1.2, "r²SCAN": 6.4, "PBEsol": 6.0, "LDA": 2.8, "HSE06": 9.0, "methods_agree_on_the_sign": "too close to tell"}, "the antipolar orthorhombic (Pbca) phase's energy over the polar phase's, in meV per formula unit": {"r²SCAN+rVV10": -0.6, "r²SCAN": -0.7, "PBEsol": -1.5, "LDA": -2.1, "HSE06": -1.4, "methods_agree_on_the_sign": "too close to tell"}, "the tetragonal (P4₂/nmc) phase's energy over the polar phase's, in meV per formula unit": {"r²SCAN+rVV10": -8.5, "r²SCAN": -14.4, "PBEsol": -13.2, "LDA": -1.8, "HSE06": -19.5, "methods_agree_on_the_sign": "too close to tell"}, "the polar phase's gap, in eV": {"r²SCAN+rVV10": -0.2, "r²SCAN": -0.19, "PBEsol": -0.19, "LDA": -0.21, "HSE06": -0.22, "methods_agree_on_the_sign": "yes"}, "the polar phase's last filled and first empty levels, in eV": {"HSE06": [0.0, -0.22]}}, "phases": {"polar orthorhombic (Pca2₁)": {"search": "PET-MAD relaxed 171 starts, of which 171 kept this phase, and r²SCAN+rVV10 refined 18.", "r²SCAN+rVV10": {"a_b_c_A": [5.334, 5.128, 5.146], "volume_per_cation_site_A3": 35.19, "by_element": {"La": {"coordination": 6.9, "bond_A": 2.416, "bader_charge_e": 2.16}, "Zr": {"coordination": 6.6, "bond_A": 2.151, "bader_charge_e": 2.68}, "O": {"coordination": 3.3, "bond_A": 2.155, "bader_charge_e": -1.34}, "Cl": {"coordination": 3.2, "bond_A": 2.543, "bader_charge_e": -0.7}}, "mean_anion_shifts_from_fluorite_A": {"tetragonal_along_a": 0.362, "polar_along_c": 0.304, "antipolar_along_c": 0.309}, "rms_shift_from_the_pure_phase_A": 0.18}, "r²SCAN": {"a_b_c_A": [5.352, 5.14, 5.164]}, "PBEsol": {"a_b_c_A": [5.318, 5.116, 5.132]}, "LDA": {"a_b_c_A": [5.273, 5.081, 5.089]}, "gap_eV": {"r²SCAN+rVV10": 4.2, "r²SCAN": 4.21, "PBEsol": 3.68, "LDA": 3.69, "HSE06": 5.3}, "lowest_sites_found": [{"what": "Cl", "bonded_sites": ["Zr", "Zr", "Zr"], "nearest_dopant_A": 3.5}, {"what": "Cl", "bonded_sites": ["Zr", "Zr", "Zr"], "nearest_dopant_A": 3.6}]}, "monoclinic (P2₁/c)": {"search": "PET-MAD relaxed 171 starts, of which 171 kept this phase, and r²SCAN+rVV10 refined 13.", "r²SCAN+rVV10": {"a_b_c_A": [5.286, 5.172, 5.32], "angles_deg": [90.0, 90.0, 98.4], "volume_per_cation_site_A3": 35.97, "by_element": {"La": {"coordination": 6.4, "bond_A": 2.384, "bader_charge_e": 2.15}, "Zr": {"coordination": 6.6, "bond_A": 2.149, "bader_charge_e": 2.67}, "O": {"coordination": 3.4, "bond_A": 2.154, "bader_charge_e": -1.34}, "Cl": {"coordination": 3.7, "bond_A": 2.652, "bader_charge_e": -0.71}}}, "r²SCAN": {"a_b_c_A": [5.325, 5.195, 5.323], "angles_deg": [90.0, 90.0, 98.7]}, "PBEsol": {"a_b_c_A": [5.29, 5.168, 5.302], "angles_deg": [90.0, 90.0, 98.9]}, "LDA": {"a_b_c_A": [5.233, 5.126, 5.267], "angles_deg": [90.0, 90.0, 98.8]}, "gap_eV": {"r²SCAN+rVV10": 4.1, "r²SCAN": 4.07, "PBEsol": 3.55, "LDA": 3.57, "HSE06": 5.17}, "last_filled_and_first_empty_levels'_shifts_from_the_polar_phase_eV": {"HSE06": [-0.01, -0.14]}, "lowest_sites_found": [{"what": "Cl", "bonded_sites": ["La", "Zr", "Zr"], "nearest_dopant_A": 2.1}, {"what": "Cl", "bonded_sites": ["Zr", "Zr", "Zr"], "nearest_dopant_A": 3.6}]}, "antipolar orthorhombic (Pbca)": {"search": "PET-MAD relaxed 171 starts, of which 171 kept this phase, and r²SCAN+rVV10 refined 14.", "r²SCAN+rVV10": {"a_b_c_A": [5.326, 5.096, 5.151], "volume_per_cation_site_A3": 34.95, "by_element": {"La": {"coordination": 7.1, "bond_A": 2.414, "bader_charge_e": 2.16}, "Zr": {"coordination": 6.6, "bond_A": 2.155, "bader_charge_e": 2.67}, "O": {"coordination": 3.4, "bond_A": 2.158, "bader_charge_e": -1.34}, "Cl": {"coordination": 3.3, "bond_A": 2.569, "bader_charge_e": -0.7}}}, "r²SCAN": {"a_b_c_A": [5.336, 5.11, 5.167]}, "PBEsol": {"a_b_c_A": [5.311, 5.084, 5.137]}, "LDA": {"a_b_c_A": [5.272, 5.047, 5.094]}, "gap_eV": {"r²SCAN+rVV10": 4.03, "r²SCAN": 4.04, "PBEsol": 3.51, "LDA": 3.5, "HSE06": 5.12}, "last_filled_and_first_empty_levels'_shifts_from_the_polar_phase_eV": {"HSE06": [0.04, -0.13]}, "lowest_sites_found": [{"what": "Cl", "bonded_sites": ["Zr", "Zr", "Zr"], "nearest_dopant_A": 3.5}, {"what": "Cl", "bonded_sites": ["Zr", "Zr", "Zr"], "nearest_dopant_A": 3.6}]}, "tetragonal (P4₂/nmc)": {"search": "PET-MAD relaxed 195 starts, of which 184 kept this phase, and r²SCAN+rVV10 refined 18.", "r²SCAN+rVV10": {"a_b_c_A": [5.267, 5.158, 5.204], "volume_per_cation_site_A3": 35.35, "by_element": {"La": {"coordination": 7.3, "bond_A": 2.432, "bader_charge_e": 2.17}, "Zr": {"coordination": 6.5, "bond_A": 2.15, "bader_charge_e": 2.68}, "Cl": {"coordination": 3.5, "bond_A": 2.621, "bader_charge_e": -0.71}, "O": {"coordination": 3.3, "bond_A": 2.158, "bader_charge_e": -1.34}}, "rms_shift_from_the_pure_phase_A": 0.37, "share_of_Hf_and_Zr_with_eight_bonds_of_those_that_vacancies_allow": 0.37}, "r²SCAN": {"a_b_c_A": [5.291, 5.17, 5.217]}, "PBEsol": {"a_b_c_A": [5.247, 5.146, 5.19]}, "LDA": {"a_b_c_A": [5.191, 5.107, 5.151]}, "gap_eV": {"r²SCAN+rVV10": 4.15, "r²SCAN": 4.19, "PBEsol": 3.65, "LDA": 3.64, "HSE06": 5.24}, "last_filled_and_first_empty_levels'_shifts_from_the_polar_phase_eV": {"HSE06": [0.12, 0.05]}, "lowest_sites_found": [{"what": "Cl", "bonded_sites": ["La", "Zr", "Zr", "Zr"], "nearest_dopant_A": 2.4}, {"what": "Cl", "bonded_sites": ["Zr", "Zr", "Zr", "Zr"], "nearest_dopant_A": 4.1}]}, "non-polar orthorhombic (Pbcn)": {"search": "PET-MAD relaxed 203 starts, of which 174 kept this phase, and r²SCAN+rVV10 refined 18.", "r²SCAN+rVV10": {"a_b_c_A": [5.502, 5.117, 5.223], "volume_per_cation_site_A3": 36.77, "by_element": {"La": {"coordination": 7.2, "bond_A": 2.438, "bader_charge_e": 2.17}, "Zr": {"coordination": 5.9, "bond_A": 2.118, "bader_charge_e": 2.68}, "O": {"coordination": 3.0, "bond_A": 2.125, "bader_charge_e": -1.34}, "Cl": {"coordination": 3.7, "bond_A": 2.641, "bader_charge_e": -0.72}}}, "r²SCAN": {"a_b_c_A": [5.648, 5.086, 5.268]}, "gap_eV": {"r²SCAN+rVV10": 4.49, "r²SCAN": 4.52, "HSE06": 5.61}, "last_filled_and_first_empty_levels'_shifts_from_the_polar_phase_eV": {"HSE06": [-0.09, 0.22]}, "lowest_sites_found": [{"what": "Cl", "bonded_sites": ["La", "Zr", "Zr"], "nearest_dopant_A": 2.2}, {"what": "Cl", "bonded_sites": ["Zr", "Zr", "Zr"], "nearest_dopant_A": 4.7}]}}, "r²SCAN+rVV10_structure_of_the_polar_phase": {"cell_A": [[10.668, 0.0, 0.0], [0.0, 10.255, 0.0], [0.0, 0.0, 10.292]], "fractional_positions": {"La": "0.0057 0.9952 0.0086; 0.2437 0.5011 0.2474", "Zr": "0.0136 0.0121 0.5028; 0.9750 0.2506 0.2497; 0.9873 0.2447 0.7563; 0.9911 0.5209 0.0055; 0.0136 0.5153 0.4991; 0.9845 0.7470 0.2563; 0.9824 0.7425 0.7439; 0.2216 0.0441 0.2717; 0.2331 0.0064 0.7450; 0.2811 0.2020 0.0059; 0.2684 0.2487 0.5135; 0.2337 0.5169 0.7223; 0.2594 0.7249 0.9748; 0.2723 0.7523 0.4936; 0.5199 0.9958 0.9960; 0.5168 0.0104 0.5032; 0.4882 0.2394 0.2515; 0.4882 0.2405 0.7549; 0.5167 0.5022 0.9971; 0.5171 0.5093 0.4985; 0.5064 0.7312 0.2517; 0.4865 0.7417 0.7468; 0.7340 0.0121 0.2507; 0.7356 0.0117 0.7482; 0.7606 0.2405 0.9993; 0.7678 0.2432 0.5035; 0.7370 0.5070 0.2551; 0.7312 0.5053 0.7468; 0.7606 0.7387 0.9971; 0.7668 0.7463 0.5033", "O": "0.1298 0.1548 0.1333; 0.1130 0.1653 0.3846; 0.1341 0.1464 0.6283; 0.1325 0.1501 0.8730; 0.0432 0.4182 0.1844; 0.1844 0.4210 0.4686; 0.0632 0.4147 0.6899; 0.1136 0.6643 0.1071; 0.1152 0.6548 0.3762; 0.1332 0.6549 0.6161; 0.1121 0.6331 0.8600; 0.0637 0.9263 0.2294; 0.1902 0.9298 0.4540; 0.0618 0.9143 0.6861; 0.1930 0.8954 0.9169; 0.3814 0.0780 0.1275; 0.3685 0.1144 0.3837; 0.3873 0.1114 0.6289; 0.3765 0.0878 0.8730; 0.3220 0.3031 0.1822; 0.4286 0.3497 0.4257; 0.3196 0.3414 0.6885; 0.4363 0.3263 0.9363; 0.3969 0.6179 0.1083; 0.3851 0.6176 0.3765; 0.3835 0.6104 0.6164; 0.3654 0.5992 0.8571; 0.4409 0.8472 0.4310; 0.3205 0.8401 0.6773; 0.4359 0.8305 0.9281; 0.6267 0.1410 0.1252; 0.6164 0.1421 0.3784; 0.6375 0.1448 0.6271; 0.6157 0.1382 0.8760; 0.5602 0.4118 0.1821; 0.6811 0.4074 0.4307; 0.5643 0.4077 0.6788; 0.6789 0.4041 0.9245; 0.6392 0.6355 0.1272; 0.6254 0.6427 0.3788; 0.6339 0.6432 0.6262; 0.6124 0.6404 0.8761; 0.5731 0.8997 0.1746; 0.6846 0.9084 0.4261; 0.5682 0.9105 0.6796; 0.6867 0.9076 0.9256; 0.8681 0.1204 0.1345; 0.8647 0.1097 0.3799; 0.8872 0.1106 0.6272; 0.8579 0.1168 0.8704; 0.8066 0.3466 0.1755; 0.9278 0.3499 0.4275; 0.8182 0.3427 0.6787; 0.9345 0.3406 0.9349; 0.8742 0.6133 0.1298; 0.8671 0.6129 0.3758; 0.8831 0.6071 0.6255; 0.8544 0.5943 0.8761; 0.8253 0.8534 0.1686; 0.9327 0.8421 0.4413; 0.8147 0.8431 0.6787; 0.9261 0.8123 0.9198", "Cl": "0.2007 0.4206 0.9596; 0.2964 0.8281 0.2026"}}, "notes_on_the_results": {"doubts": ["The cell that is listed as tetragonal is so only on average. It has distorted with the cell's own period, and only 37% of the Hf and Zr that could have eight bonds keep them. An undistorted tetragonal phase would lie higher.", "In PBEsol, the Pbcn phase relaxed to a structure nearer to the tetragonal phase. It ended 0.35 Å rms from the pure tetragonal phase, with 1 atom over 0.7 Å from its sites, and 50% of the way to the Pbcn phase.", "In LDA, the Pbcn phase relaxed to a structure nearer to the tetragonal phase. It ended 0.32 Å rms from the pure tetragonal phase, with 1 atom over 0.7 Å from its sites, and 25% of the way to the polar phase."]}, "run_times": ["one phase's search with PET-MAD, and its r²SCAN+rVV10 relaxations in our DFT code, 20 runs (96 atoms): 723 to 4,413 s each on 8 vCPUs (AMD EPYC, AMD EPYC 9755, Intel Xeon).", "tighter r²SCAN+rVV10 relaxations of the phases in our DFT code, 14 runs (96 atoms): 47 to 92 s each on 8 vCPUs (AMD EPYC 9755).", "r²SCAN+rVV10 single points in our DFT code, with a search for lower electronic states and Bader charges (96 atoms): 1,402 s on 8 vCPUs (AMD EPYC 9755).", "the phases, bands and saddle relaxed again in r²SCAN, in our DFT code, with steps from PET-MAD (96 atoms): 3,022 s on 8 vCPUs (AMD EPYC 9755).", "tighter r²SCAN relaxations of the phases in our DFT code (96 atoms): 281 s on 8 vCPUs (AMD EPYC 9755).", "r²SCAN single points in our DFT code, with a search for lower electronic states (96 atoms): 668 s on 8 vCPUs (AMD EPYC 9755).", "the phases, bands and saddle relaxed again in PBEsol, in our DFT code, with steps from PET-MAD (96 atoms): 1,505 s on 8 vCPUs (AMD EPYC 9755).", "tighter PBEsol relaxations of the phases in our DFT code (96 atoms): 266 s on 8 vCPUs (AMD EPYC 9755).", "PBEsol single points in our DFT code, with a search for lower electronic states (96 atoms): 126 s on 8 vCPUs (AMD EPYC 9755).", "the phases, bands and saddle relaxed again in LDA, in our DFT code, with steps from PET-MAD (96 atoms): 1,406 s on 8 vCPUs (AMD EPYC 9755).", "tighter LDA relaxations of the phases in our DFT code (96 atoms): 146 s on 8 vCPUs (AMD EPYC 9755).", "LDA single points in our DFT code, with a search for lower electronic states (96 atoms): 107 s on 8 vCPUs (AMD EPYC 9755).", "HSE06 single points in our DFT code, with a search for lower electronic states (96 atoms): 62 s on one H100.", "r²SCAN+rVV10 single points in our DFT code, with a search for lower electronic states, 2 runs (96 atoms): 204 to 234 s each on 8 vCPUs (AMD EPYC 9755)."]}